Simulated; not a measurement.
{"formula": "CoFeCrO4", "space_group": "Imma", "property": "magnetocrystalline anisotropy and orbital moments", "method": {"name": "r²SCAN with spin–orbit coupling, by second variation with a local stand-in for r²SCAN's exchange–correlation kernel in the spins' response", "program": "dft", "known_error": "On insulators with first-row d³ or high-spin d⁵ ions in our tests, it missed the measured anisotropy by up to 0.35 meV per magnetic atom."}, "notes": ["The finest k-mesh has 2,744 points, with 89 empty bands and a smearing of 0.1 eV.", "An element's sites are numbered as they come in the structure.", "The remaining notes are on the crystal's structure and ground state.", "In our tests on oxides, the gap in r²SCAN with a U missed measured ones by 0.5 eV on average, and was about as often too wide as too narrow.", "r²SCAN+U can choose the wrong magnetic order, or give one to a crystal that really has none."], "caution": "Some of these results are doubtful; see the notes after them.", "values": {"anisotropy_constant_MJ_per_m3": null}, "structure": {"cell": {"a": 5.852, "b": 5.922, "c": 8.415}, "sites": [["Co", "4c", 0.25, 0.25, 0.25], ["Fe", "4e", 0, 0.25, 0.6331], ["Cr", "4a", 0, 0, 0], ["O", "8h", 0, 0.0067, 0.2355], ["O", "8i", 0.23, 0.25, -0.0006]], "relaxed_in": "r²SCAN+U (U = 2.3 eV on Co, 2.5 eV on Fe and 1 eV on Cr)", "starting_structure": "a calculated one from the Materials Project"}, "ground_state": {"method": "r²SCAN+U", "program": "dft", "energy_above_hull_meV_per_atom": 15, "magnetic_order": "ferrimagnetic"}, "notes_on_the_results": {"notes": ["None of the figures below is given as a value, since r²SCAN loses the gap that the crystal has in its ground state.", "Spin–orbit coupling is added to the collinear state by second variation. In r²SCAN the spin moments within atomic spheres are Co 2.45, Fe −3.58, Cr 2.31, O1 −0.06, O2 −0.06 μB. This calculation leaves out the U, so its moments and gap differ from the ground state's. The net spin moment gives μ₀M = 0.16 T. The magnetic atoms are taken to be those of Co, Fe and Cr.", "The easiest direction comes out as a. Spins along b cost 0.84 meV per magnetic atom more, and along c, the hardest, 0.95. The barrier between the first two is K = 5.54 MJ/m³, to within about 1.23 from the k-points and their smearing.", "Orbital moments within atomic spheres, in second variation, with the spins along a and then along b, and positive where parallel to the atom's spin: Co 0.240 and 0.083; Fe 0.018 and 0.019; Cr −0.028 and −0.027 μB.", "In the calculated order, spins are parallel out to 2.96 Å, and opposed in all of the Cr–Fe pairs at 3.42 Å and in all of the Co–Fe pairs at 3.45 Å. The real crystal's pattern can be another.", "The remaining notes are on the crystal's structure and ground state.", "Another structure of this formula, one from OQMD in space group P4_122, lies 7 meV per atom below the crystal."]}, "run_times": {"this_property": ["r²SCAN single point with force-theorem magnetic anisotropy (14 atoms, 4×4×4 k-mesh, spin-polarised): 47 s on 4 vCPUs (AMD EPYC).", "r²SCAN single point with force-theorem magnetic anisotropy, 2 runs (14 atoms, 7×7×7 k-mesh, spin-polarised): 49 s and 2.2 min (14×14×14 k-mesh for the non-self-consistent bands) on 16 vCPUs (AMD EPYC).", "pymatgen, Ewald sums of magnetic dipoles: 1 s on 4 vCPUs (Intel Xeon).", "Together these used 52 vCPU-minutes."]}}